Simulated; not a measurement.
{"formula": "K3TlIn2Br6", "space_group": "C2/m", "property": "refractive index and optical absorption", "method": {"name": "r²SCAN+rVV10 by independent particles, moved to HSE06's gap, without excitons, local fields, phonons or spin–orbit coupling", "program": "dft", "known_error": "In our tests on 54 crystals with direct gaps over 1.2 eV, it missed the refractive index measured below the gap by 3% on average, while Abbe numbers were about a quarter too high, and absorption near the edge was often only half the measured."}, "notes": ["If p, d or f levels of Tl form a band edge, spin–orbit coupling mixes them, which can shrink the spread between polarisations.", "The onsets share the error of HSE06's gap. In our tests on 150 semiconductors to which it gave 1 to 4 eV, HSE06 missed the measured gap by 0.3 eV on average, and was up to about 1 eV too narrow in ionic ones.", "In our tests on five halides of Tl or Pb, HSE06's gap with the coupling was 0.4 to 1.0 eV narrower than the measured one.", "Coordinates of k are in the reciprocal axes of the conventional cell.", "The remaining notes are on the crystal's structure and ground state.", "Without spin–orbit coupling, the gap in r²SCAN+rVV10 of a halide of Tl or Pb is typically about 10% too narrow.", "With spin–orbit coupling a gap in r²SCAN+rVV10 is usually too narrow, so it needn't be nearer the real one than the gap without."], "caution": "Some of these results are doubtful; see the notes after them.", "values": {"refractive_index_at_long_wavelengths": 1.93, "electronic_permittivity": 3.71, "refractive_index_at_589_nm": 2.0, "refractive_index_at_589_nm_by_polarisation": {"along b": 2.0, "at 49° from a": 2.0, "at 35° from c": 2.01}, "birefringence_at_long_wavelengths": 0.012, "birefringence_at_589_nm": 0.015, "abbe_number": 16, "onset_of_direct_absorption_at_1_per_μm_eV": 3.62, "onset_above_band_gap_eV": 0.11, "onset_of_direct_absorption_at_10_per_μm_eV": 4.12, "direct_absorption_at_589_nm_per_μm": 0, "efficiency_of_an_ideal_solar_cell_0.5_μm_thick_by_direct_absorption_percent": 0.8}, "structure": {"cell": {"a": 20.326, "b": 4.619, "c": 9.343, "beta": 104.22}, "sites": [["K", "2a", 0, 0, 0], ["K", "4i", 0.3334, 0, 0.6668], ["Tl", "2c", 0, 0, 0.5], ["In", "4i", 0.3332, 0, 0.1666], ["Br", "4i", 0.1655, 0, 0.0866], ["Br", "4i", 0.1684, 0, 0.5804], ["Br", "4i", 0.4987, 0, 0.7543]], "relaxed_in": "r²SCAN+rVV10", "starting_structure": "a calculated one from the Alexandria database"}, "ground_state": {"method": "r²SCAN+rVV10", "program": "dft", "energy_above_hull_meV_per_atom": 37, "magnetic_order": "none"}, "notes_on_the_results": {"notes": ["Every transition is moved up by 0.49 eV, which makes the least direct gap 3.51 eV, as in HSE06. That is also its band gap.", "The transition across r²SCAN+rVV10's least direct gap, at the zone-boundary point k = (1, 0, −0.5), is allowed: its Kane energy 2|p|²/m is 1.34 eV, as a mean over polarisations.", "Some polarisation reaches 1 per μm at 3.52 eV, and at 4.02 eV all of them do, a spread of 0.50 eV. The first polarisation lies at 34° from c and the last along b, 90° apart.", "Up to 11 eV, the mean ε₂, smoothed by 0.1 eV, has peaks of 2.5 at 4.4 eV, 8.3 at 5.8 eV, 6.4 at 7.3 eV and 2.6 at 8.9 eV.", "Spin–orbit coupling, which is left out, narrows the least direct gap by 0.10 eV, and may move the onsets by as much."]}, "run_times": {"this_property": ["HSE06 single point with band energies (12 atoms, 15 k-points, bands at 6 k-points): 25 s on 16 vCPUs (Intel Xeon).", "r²SCAN+rVV10 single point with independent-particle optics (12 atoms, 36 k-points, 127 bands, k·p interpolation between the k-points): 2.0 min on 4 vCPUs (Intel Xeon).", "r²SCAN+rVV10 single point with independent-particle optics (12 atoms, 36 k-points, 1 k-point for the optics, 30 empty bands): 50 s on 4 vCPUs (Intel Xeon).", "Together these used 18 vCPU-minutes."]}}